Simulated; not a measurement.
{"property": "XPS core-level shifts at a defect", "host": "β-Si₃N₄", "formula": "Si3N4", "space_group": "P6_3/m", "defect": "Hf on a site of Si next to Mg on a site of Si", "symbol": "Hf_Si–Mg_Si(-2)", "charge": -2, "series": ["Core-level shifts of Hf in β-Si₃N₄", "Core-level shifts of Mg in β-Si₃N₄", "Core-level shifts of the host's atoms around a guest on a site of Si next to Mg on a site of Si in β-Si₃N₄"], "method": "Every value is calculated by DFT, and not measured, in the plane-wave PAW program VASP 6.6.1. The cell has 168 sites, on a lattice from r²SCAN in our DFT code, with one mean-value k-point, a cutoff of 410 eV and the PAW files Hf_sv_GW, Mg_GW, N and Si_GW. The start is the lowest state of this charge in an earlier search of many sites, shapes and spins, in r²SCAN and HSE06. Its relaxation is in the meta-GGA r²SCAN, as a closed shell. That state's bonds, charges and core levels are used to choose at most three atoms, within 5.5 Å of the defect. On that structure, r²SCAN, the screened hybrid HSE06 and the GGA PBEsol give each one's binding energy as the difference of two total energies (ΔSCF), without and with a whole core hole. Its electron leaves the cell, the valence electrons relax, and the atoms and the other core electrons are held. The hole has no spin, and there is no spin–orbit coupling. Such an energy holds a constant of the PAW file, so only its shift is given, from a reference in the same supercell. Our own code aligns each cell with the perfect one by its far atoms' core levels, and takes out the potential of a charged defect's images, as Kumagai and Oba's point charges (Phys. Rev. B 89, 195205) in the crystal's calculated static permittivity. Bader charges are from critic2, with the smooth valence density summed in the whole density's basins, so they can differ from all-electron ones. The warm-ups start from neutral atoms' density, which in a charged cell draws a harmless warning from VASP's mixer (BRMIX).", "definitions": "A positive shift is to a higher binding energy. It's that between two peaks of one sample, with one Fermi level, in the limit of few defects. A defect that moves the Fermi level also moves all the peaks together, which isn't counted. A charged defect's own potential is counted, with no screening by free carriers or by a nearby defect of the other sign. The initial-state part is from the Kohn–Sham core level in the ground state, and the screening part is the rest, which is negative where the electrons screen the hole better than at the reference. The final state is the one that an SCF with a closed shell reached, and there are no satellites, widths or intensities. Few atoms lie beside a dilute defect, so a shift doesn't show that its peak could be seen. A small v is a vacancy.", "lab_check": "This method missed its lab check, whose mark was a mean miss of 25%. On 36 shifts of a host's atom with one or two known bonds changed, r²SCAN's mean miss was 0.63 eV, or 56% of the measured shifts' mean size (59% in HSE06 and 52% in PBEsol). Of the 34 that were measured at 0.3 eV or more, it gave 33 the right sign and 1 almost no shift, but it gave the smaller shift of Si–H in silicon the wrong sign. All are lines of O, C, Si, Ge or As, so no metal's line was checked, and none was measured at a lone defect in a bulk crystal. They are of the same bond at a surface, at an interface or in a film, where its strain, screening and charge differ. Our shift was too large in 13 of the 14 where our defect was charged (mostly O–H), and too small in 15 of the 22 where it was neutral. On 6 shifts between two forms of a guest, mostly in heavily doped or implanted samples, r²SCAN's mean miss was 2.55 eV (89%), with every sign right. Most of that miss is from two shifts in SiO₂ between forms of opposite charge, which it made about 2.5 times too large.", "known_error": "In our tests in r²SCAN, a cell about twice as large moved 35 shifts at 16 charged defects by a mean 0.02 eV (1.5% of their mean size) and at most 0.08, and 12 shifts at 6 neutral ones by a mean 0.04 eV (6%) and at most 0.15, at a deep defect in silicon. A cutoff of 600 eV with harder PAW files for the light elements moved 20 shifts by a mean 0.01 eV (0.7%). Like atoms' core levels in the perfect cells differ by up to 0.04 eV, and mostly by under 0.01, so a shift of under 0.1 eV means little. Searching 61 defects again, with three times the random moves, found a lower state at 7 of their 183 stable charges (4%).", "notes": ["In our tests on a few gas molecules, this PAW file for Hf, with its frozen core, made Hf 4f shifts from the HfO₂ molecule's line about 0.3 eV (19%) larger than all-electron ΔSCF's in PySCF.", "In our test on one pair of gas molecules, the frozen core of this PAW file for Mg made the Mg 2p shift 13% larger than all-electron ΔSCF's in PySCF."], "lines": [{"line": "Hf 4f", "atom": "Hf1", "which": "the defect's own Hf", "neighbours_in_r²SCAN": "5 N at 1.89 to 2.70 Å", "Bader_charge_in_r²SCAN_e": 2.27, "against": "the line of Hf_Si(0) in the same crystal", "shift_eV": {"r²SCAN": -1.48, "HSE06": -1.5, "PBEsol": -1.44}, "agreement_between_methods": "The three methods agree on the sign. They span 0.06 eV, or 4% of their mean size.", "parts_in_r²SCAN_eV": {"initial_state": -1.49, "screening": 0.01}, "alignment_and_images_included_in_r²SCAN_eV": -0.87, "reference_sites_in_r²SCAN": [{"neighbours": "5 N at 1.98 to 2.85 Å", "Bader_charge_e": 2.3}]}, {"line": "Mg 2p", "atom": "Mg2", "which": "the defect's own Mg", "neighbours_in_r²SCAN": "4 N at 1.92 to 1.98 Å", "Bader_charge_in_r²SCAN_e": 1.6, "against": "the line of Mg_Si(-2) in the same crystal", "shift_eV": {"r²SCAN": 0.12, "HSE06": 0.14, "PBEsol": 0.14}, "agreement_between_methods": "The three methods agree on the sign. They span 0.02 eV, or 15% of their mean size.", "parts_in_r²SCAN_eV": {"initial_state": 0.2, "screening": -0.08}, "alignment_and_images_included_in_r²SCAN_eV": 0.09, "reference_sites_in_r²SCAN": [{"neighbours": "4 N at 1.94 to 1.95 Å", "Bader_charge_e": 1.61}]}, {"line": "N 1s", "atom": "N3", "which": "the N whose bonds the defect changes most, or one of several such, which is on or near a site of its own, 1.9 Å from the nearest part of the defect", "neighbours_in_r²SCAN": "1 Si at 1.62 Å, 1 Hf at 1.89 Å and 1 Mg at 1.93 Å", "Bader_charge_in_r²SCAN_e": -1.96, "against": "the line of N on the same kind of site in the perfect crystal", "shift_eV": {"r²SCAN": -3.27, "HSE06": -3.29, "PBEsol": -3.13}, "shift_from_the_mean_line_of_all_its_sites_eV": {"r²SCAN": -3.58, "HSE06": -3.59, "PBEsol": -3.41}, "agreement_between_methods": "The three methods agree on the sign. They span 0.16 eV, or 5% of their mean size.", "parts_in_r²SCAN_eV": {"initial_state": -2.92, "screening": -0.35}, "alignment_and_images_included_in_r²SCAN_eV": -0.8, "reference_sites_in_r²SCAN": [{"share": 0.75, "neighbours": "3 Si at 1.73 to 1.74 Å", "Bader_charge_e": -2.31, "shift_from_the_mean_eV": 0.1}, {"is_this_atom's": true, "share": 0.25, "neighbours": "3 Si at 1.73 Å", "Bader_charge_e": -2.31, "shift_from_the_mean_eV": -0.3}]}], "structure_in_r²SCAN": {"shape": "One Hf lies on a 4-fold site of Si, with 5 N at 1.89 to 2.70 Å. One Mg lies on a 4-fold site of Si, with 4 N at 1.92 to 1.98 Å. Those two atoms are 3.03 Å apart.", "largest_force_eV_per_Å": 0.04, "triplet_above_the_closed_shell_at_this_structure_and_k_point_eV": 4.49, "nearest_and_most_shifted_atoms": {"columns": "atom, x, y and z (Å from the defect's middle), Bader charge (e), and initial-state shift (eV; Hf 4f, Mg 2p, N 1s and Si 2p) from its own site in the perfect crystal, or for one of the defect's own atoms from its reference", "rows": ["Hf1 -1.486 0.285 0.003 +2.27 -1.49", "Mg2 1.486 -0.284 -0.003 +1.60 +0.20", "N3 -0.244 -1.142 -0.005 -1.96 -2.92", "N4 2.263 -0.766 1.682 -2.29 -2.58", "N5 2.266 -0.762 -1.687 -2.29 -2.59", "N6 0.873 1.598 0.002 -2.28 -1.75", "N7 -1.675 1.249 -1.751 -2.15 -1.72", "N8 -1.675 1.250 1.757 -2.15 -1.73", "N9 -3.184 -0.888 0.007 -2.17 -1.42", "Si10 1.338 -0.235 -2.941 +3.09 -1.39", "Si11 1.337 -0.237 2.937 +3.09 -1.39", "Si12 3.761 -1.428 1.498 +3.08 -1.30", "Si13 3.763 -1.426 -1.507 +3.08 -1.30", "Si14 -1.660 0.155 3.020 +3.09 -1.06", "Si15 -1.661 0.153 -3.015 +3.09 -1.06", "Si16 -1.875 2.907 -1.535 +3.08 -0.90", "Si17 -0.466 -2.749 0.005 +3.08 -1.66"]}, "references": {"Hf_Si(0)": "One Hf lies on a 4-fold site of Si, with 5 N at 1.98 to 2.85 Å.", "Mg_Si(-2)": "One Mg lies on a 4-fold site of Si, with 4 N at 1.94 to 1.95 Å."}, "primitive_cell_Å": ["0.0000 0.0000 -2.9061", "3.8027 -6.5865 0.0000", "-7.6055 0.0000 0.0000"], "supercell_matrix": [[0, 2, 1], [0, 1, -1], [-4, -1, 0]], "nearest_image_Å": 13.2}, "run_times": ["r²SCAN relaxation in VASP, with core levels and a triplet's single point, 3 runs (168 atoms): 580 to 1,127 s each on 16 vCPUs (AMD EPYC, Intel Xeon).", "r²SCAN relaxation of the perfect cell in VASP, with core levels and Bader charges (168 atoms): 447 s on 16 vCPUs (AMD EPYC).", "r²SCAN single point in VASP, and its Bader charges in critic2, 4 runs (168 atoms): 245 to 418 s each on 16 vCPUs (AMD EPYC, Intel Xeon).", "r²SCAN single points without a core hole and with each, in VASP, from a semilocal warm-up, 4 runs (168 atoms): 496 to 1,512 s each on 16 vCPUs (AMD EPYC, Intel Xeon).", "HSE06 single point without a core hole, in VASP, from a semilocal warm-up, 4 runs (168 atoms): 684 to 5,630 s each on 16 vCPUs (AMD EPYC, Intel Xeon).", "HSE06 single point with a core hole, in VASP, from a semilocal warm-up, 7 runs (168 atoms): 696 to 5,429 s each on 16 vCPUs (AMD EPYC, Intel Xeon).", "PBEsol single points without a core hole and with each, in VASP, from a semilocal warm-up, 4 runs (168 atoms): 170 to 430 s each on 16 vCPUs (AMD EPYC, Intel Xeon).", "PBEsol single point without a core hole, in VASP, from a semilocal warm-up (168 atoms): 168 s on 16 vCPUs (AMD EPYC)."]}